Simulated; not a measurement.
{"formula": "HgAl2S4", "space_group": "I-4", "property": "Raman spectrum", "method": {"name": "harmonic modes at Γ, from force constants, Born charges and Raman tensors by perturbation theory in r²SCAN, with Placzek's formula for a powder's areas at 532 nm and 300 K, off resonance", "program": "The DFT code, with our own scripts for the modes, their symmetries and their areas", "known_error": "In our tests on 40 insulators, half of 110 measured Raman lines were met within 1.4%, and nine in ten within 7%; the line of largest area was the one that is measured strongest in 8 of 10 crystals (whose spectra we took from memory), and no efficiency was set against a measured one."}, "notes": ["Strongest means of largest area. Widths aren't calculated, and a narrow line may stand taller.", "Only a few kinds of bond are examined in naming a mode's motion, so it may also stretch others.", "Stability away from Γ wasn't calculated.", "The values leave out spin–orbit coupling.", "The remaining notes are on the crystal's structure and ground state.", "The gap in r²SCAN is typically 20 to 30% too narrow, by our tests."], "caution": "Some of these results are doubtful; see the notes after them.", "values": {"lines_allowed_by_symmetry": 13, "strongest_line_cm-1": 213, "strongest_line_percent_of_area": 46, "strongest_line_efficiency_1e-9_per_cm_per_sr": 1200, "total_efficiency_1e-9_per_cm_per_sr": 2500, "lines": [{"frequency_cm-1": 62, "symmetry": "B", "area_percent_of_strongest": 38, "kinetic_energy_and_motion": "Hg 44%, S 33%, Al 23%"}, {"frequency_cm-1": 66, "symmetry": "E", "area_percent_of_strongest": 42, "kinetic_energy_and_motion": "S 45%, Hg 39%, Al 16%"}, {"frequency_cm-1": 177, "symmetry": "E", "area_percent_of_strongest": 6, "kinetic_energy_and_motion": "S 66%, Al 31%"}, {"frequency_cm-1": 197, "symmetry": "B", "area_percent_of_strongest": 1, "kinetic_energy_and_motion": "S 72%, Al 28%"}, {"frequency_cm-1": 213, "symmetry": "A", "area_percent_of_strongest": 100, "kinetic_energy_and_motion": "S 100%"}, {"frequency_cm-1": 242, "symmetry": "E", "area_percent_of_strongest": 2, "kinetic_energy_and_motion": "S 78%, Al 17%"}, {"frequency_cm-1": 274, "symmetry": "B", "area_percent_of_strongest": 7, "kinetic_energy_and_motion": "S 82%"}, {"frequency_cm-1": 301, "symmetry": "A", "area_percent_of_strongest": 14, "kinetic_energy_and_motion": "S 100%"}, {"frequency_cm-1": 373, "symmetry": "A", "area_percent_of_strongest": 4, "kinetic_energy_and_motion": "S 100%; stretches Al–S"}, {"frequency_cm-1": 398, "symmetry": "B", "area_percent_of_strongest": 1, "kinetic_energy_and_motion": "Al 64%, S 36%; stretches Al–S"}, {"frequency_cm-1": 417, "symmetry": "E", "area_percent_of_strongest": "<1", "kinetic_energy_and_motion": "Al 64%, S 36%; stretches Al–S"}, {"frequency_cm-1": 447, "symmetry": "E", "area_percent_of_strongest": "<1", "kinetic_energy_and_motion": "Al 58%, S 42%; stretches Al–S"}, {"frequency_cm-1": 452, "symmetry": "B", "area_percent_of_strongest": "<1", "kinetic_energy_and_motion": "Al 57%, S 43%; stretches Al–S"}], "optical_modes_by_where_symmetry_allows_them": {"Raman": "3A", "Raman and infrared": "5B + 5E"}, "mean_electronic_permittivity": 5.26}, "structure": {"cell": {"a": 5.581, "c": 10.233}, "sites": [["Hg", "2a", 0, 0, 0], ["Al", "2b", 0, 0, 0.5], ["Al", "2c", 0, 0.5, 0.25], ["S", "8g", 0.2331, 0.2199, 0.6352]], "relaxed_in": "r²SCAN", "starting_structure": "a measured one from the Crystallography Open Database"}, "ground_state": {"method": "r²SCAN", "program": "dft", "energy_above_hull_meV_per_atom": 0, "magnetic_order": "none"}, "notes_on_the_results": {"notes": ["In the vibration at 213 cm⁻¹, with the largest move of an atom taken as 0.1 Å, the first-order changes of length include +0.03 Å for Al–S (2.26 Å long) and +0.04 Å for Hg–S (2.56 Å long).", "For the three strongest lines, the sites with at least 15% of the kinetic energy are: S (100%) in the A line at 213 cm⁻¹; S (45%) and Hg (39%) in the E line at 66 cm⁻¹; Hg (44%), S (33%) and Al1 (18%) in the B line at 62 cm⁻¹. An element's sites are numbered in the structure's order.", "With a least direct gap of only 2.61 eV in r²SCAN, the Raman strengths are rough, and in our test a gap of 1.2 eV gave ZnO the wrong strongest line. They grow fast as a gap narrows, so any error in the gap shows in them, and a laser of 2.33 eV that is near the real gap, or above it, gives other strengths, by resonance.", "Polar modes are given at their transverse frequencies, with only the Raman area that is scattered within about 15 cm⁻¹ of those. Their longitudinal and oblique waves scatter at other frequencies, up to 494 cm⁻¹, and are left out of the lines, the total and the shares."]}, "run_times": {"this_property": ["r²SCAN DFPT Γ-point phonons, permittivity and Born charges with their ground state (7 atoms, 5×5×5 k-mesh, further k-points of its own for the field's response): 21 s on 16 vCPUs (AMD EPYC).", "r²SCAN DFPT Raman tensors and χ⁽²⁾ with their ground state (7 atoms, 4×4×4 k-mesh, 7×7×7 k-mesh for the density and further k-points of its own for the field's response): 69 s on 16 vCPUs (AMD EPYC).", "Together these used 24 vCPU-minutes."]}}